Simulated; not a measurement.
{"formula": "Na2BiInTe4", "space_group": "P2/m", "property": "spin–orbit splittings at the band edges", "method": {"name": "r²SCAN with spin–orbit coupling", "program": "dft", "known_error": "In our tests on 11 semiconductors with no atom heavier than tellurium, r²SCAN's split-off energies were typically 5% under the measured ones (in Carrier and Wei, arXiv:cond-mat/0403409), while its gaps are usually too narrow, and its spin splittings have had only one test against measurement (Sakano et al., arXiv:1205.3005)."}, "notes": ["The bands, and so the gap, were made self-consistent with spin–orbit coupling, with no atom moved.", "The crystal has an inversion, which with time reversal keeps every level twofold, so no band's spins are split.", "Coordinates of k are in the reciprocal axes of the conventional cell.", "The remaining notes are on the crystal's structure and ground state.", "Without spin–orbit coupling, the gap in r²SCAN+rVV10 of a compound of Pb, Bi or Po can be far wider than the real one, as it is in PbTe and Bi₂Te₃."], "values": {"r²SCAN_gap_without_the_coupling_eV": 0.33, "r²SCAN_gap_with_the_coupling_eV": 0.29, "valence_top_at": "near k = (0.49, 0.14, 0.03)", "conduction_bottom_at": "zone-boundary point k = (0.5, 0.5, −0.5)", "valence_spin_splitting_meV": 0, "valence_spin_splitting_coefficient_α_eV_Å": 0, "conduction_spin_splitting_meV": 0, "conduction_spin_splitting_coefficient_α_eV_Å": 0}, "structure": {"cell": {"a": 7.561, "b": 4.365, "c": 7.93, "beta": 108.44}, "sites": [["Na", "1a", 0, 0, 0], ["Na", "1e", 0.5, 0.5, 0], ["Bi", "1f", 0, 0.5, 0.5], ["In", "1g", 0.5, 0, 0.5], ["Te", "2m", 0.2557, 0, 0.7363], ["Te", "2n", 0.2689, 0.5, 0.2722]], "relaxed_in": "r²SCAN+rVV10", "starting_structure": "a calculated one from the Alexandria database"}, "ground_state": {"method": "r²SCAN+rVV10", "program": "dft", "energy_above_hull_meV_per_atom": 22, "magnetic_order": "none"}, "notes_on_the_results": {"notes": ["Without the coupling, neither edge is a threefold level that lies clear of the other bands, so no split-off energy is given."]}, "run_times": {"this_property": ["r²SCAN single point, 2 runs (8 atoms): 7 s (36 k-points) and 15 s (144 k-points) on 4 vCPUs (Intel Xeon).", "r²SCAN single point with band energies (8 atoms, 100 k-points, bands at 162 k-points): 15 s on 16 vCPUs (Intel Xeon).", "r²SCAN single point with band energies, 2 runs (8 atoms, 100 k-points): 17 s (bands at 15 k-points) and 19 s (bands at 40 k-points) on 4 vCPUs (Intel Xeon).", "r²SCAN+SOC single point with band energies (8 atoms, 54 k-points, with a search for the band edges over many further k-points): 11 s on 16 vCPUs (Intel Xeon).", "Together these used 11 vCPU-minutes."]}}